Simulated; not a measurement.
{"formula": "K3NaCu2H6", "space_group": "P-3m1", "property": "relaxed structure and formation energy", "method": {"name": "r²SCAN", "program": "dft", "known_error": "On compounds other than oxides and halides in our tests, it missed measured formation enthalpies by 0.06 eV per atom and volumes by 1.6% on average. Its competing phases and elements may have used any of our builds. Put on one zero, their energies agreed within 0.13 meV per atom in nine of ten, but about one magnetic run in fifty ended in another state."}, "notes": ["A learned potential took the relaxation's first steps, and DFT finished it. No distortion of lower symmetry was looked for, except any that an order of spins or orbitals brings, so the crystal may be unstable against one.", "The hull is built from a list of measured and predicted phases of these elements, in the same method. Most of those were relaxed by a learned potential and then loosely by DFT, which in a few left the potential's cell as it was.", "In our tests the cohesive energies of 22 transition metals missed by 0.4 eV per atom on average, and a compound carries its elements' errors in proportion.", "The formation energy leaves out zero-point energy, which matters with so much hydrogen.", "A label such as K1 counts that element's sites, in the structure's order.", "The formation energy is relative to bcc K, bcc Na, fcc Cu and H₂ molecules.", "Our list of phases has no other structure of this formula, so none was compared.", "The gap in r²SCAN is typically 20 to 30% too narrow, by our tests."], "structure": {"cell": {"a": 5.882, "c": 6.975}, "sites": [["K", "1a", 0, 0, 0], ["K", "2d", "1/3", "2/3", 0.2966], ["Na", "1b", 0, 0, 0.5], ["Cu", "2d", "1/3", "2/3", 0.7297], ["H", "6i", 0.1773, 0.8227, 0.7203]], "relaxed_in": "r²SCAN", "before_relaxation": {"source": "a calculated one from the Alexandria database", "space_group": "P-3m1", "cell": {"a": 5.918, "c": 7.09}, "sites": [["K", "1a", 0, 0, 0], ["K", "2d", "1/3", "2/3", 0.2953], ["Na", "1b", 0, 0, 0.5], ["Cu", "2d", "1/3", "2/3", 0.7311], ["H", "6i", 0.1764, 0.8236, 0.7218]]}}, "values": {"formation_energy_eV_per_atom": -0.177, "energy_above_hull_meV_per_atom": 52, "cohesive_energy_eV_per_atom": 2.3, "band_gap_eV": 1.68, "gap_is_direct": false, "least_direct_gap_eV": 1.75, "density_g_per_cm3": 2.17, "volume_Å3_per_atom": 17.42, "magnetic_order": "none", "dimensions_of_bonding": 3, "is_polar": false, "nearest_neighbours_Å": {"Cu–H": 1.59, "Na–H": 2.37, "K–H": 2.66}, "neighbours": {"K1": "6 H at 2.66 Å", "K2": "9 H (6 at 2.95 and 3 at 3.36 Å) and 1 Cu at 3.02 Å", "Na": "6 H at 2.37 Å [NaH₆ octahedron, angles 83 to 97°]", "Cu": "3 H at 1.59 Å [CuH₃ trigonal plane]", "H": "1 Cu at 1.59 Å, 1 Na at 2.37 Å and 4 K (1 at 2.66, 2 at 2.95 and 1 at 3.36 Å)"}, "shortest_distances_of_other_pairs_Å": {"K–Na": 3.49, "Na–Cu": 3.75, "K–K": 3.98}, "lowest_mixture_of_other_formulas": [{"formula": "KCuH2", "space_group": "C2/m", "share_of_atoms": 0.667, "formation_energy_eV_per_atom": -0.199, "structure_is_by_analogy": true}, {"formula": "KH", "space_group": "Fm-3m", "share_of_atoms": 0.167, "formation_energy_eV_per_atom": -0.292, "structure_is_from": "the Materials Project"}, {"formula": "NaH", "space_group": "Fm-3m", "share_of_atoms": 0.167, "formation_energy_eV_per_atom": -0.288, "structure_is_from": "the Materials Project"}], "energy_above_that_mixture_meV_per_atom": 52}, "notes_on_the_results": {"notes": ["Through its 6 H, Na shares corners with 6 Cu. Through its 3 H, Cu shares corners with 3 Na. That count leaves out K.", "No moments survive from a start with parallel spins.", "The band gap is indirect, from M to Γ. The least direct gap lies at Γ."]}, "run_times": {"relaxation_and_ground_state": ["The learned potential PET-MAD, first guess at the structure, which DFT may not use (12 atoms): 11 s on 4 vCPUs (AMD EPYC).", "r²SCAN single point, 2 runs (12 atoms): 10 s (4×4×4 k-mesh, spin-polarised) and 12 s (243 k-points) on 4 vCPUs (Intel Xeon).", "r²SCAN relaxation (12 atoms, 4×4×4 k-mesh, 6 steps): 13 s on 4 vCPUs (Intel Xeon).", "r²SCAN single point with band energies, 2 runs (12 atoms, 4×4×4 k-mesh): 7 s (bands at 9 k-points) and 11 s (bands at 39 k-points) on 4 vCPUs (Intel Xeon).", "Together these used 4.3 vCPU-minutes."]}}